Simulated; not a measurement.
{"formula": "Y3Ir2Ge4", "space_group": "C2/m", "property": "electric field gradients and quadrupole couplings", "method": {"name": "r²SCAN", "program": "dft", "known_error": "These runs use's own PAW data, which differ from the ground state's."}, "notes": ["The gradients are for atoms at rest. Vzz is the tensor's principal value of largest size. A coupling is the size of eQVzz/h, for the isotope's tabulated quadrupole moment Q (Stone, IAEA, INDC(NDS)-0833, 2021). A site's number counts its element's sites in the structure's order.", "Spin–orbit coupling is left out, which can move the gradients at and beside Ir. In our tests it moved some heavy elements' by next to nothing, and Bi's in Bi₂Se₃ by over half."], "caution": "Some of these results are doubtful; see the notes after them.", "structure": {"cell": {"a": 10.796, "b": 4.275, "c": 8.161, "beta": 109.05}, "sites": [["Y", "2a", 0, 0, 0], ["Y", "4i", 0.3763, 0, 0.3019], ["Ir", "4i", 0.3119, 0, 0.6332], ["Ge", "4i", 0.089, 0, 0.3983], ["Ge", "4i", 0.2906, 0, 0.9252]], "relaxed_in": "r²SCAN", "starting_structure": "a guess, made by putting other elements into a known structure and scaling its cell"}, "values": {"sites": {"Y1": {"Vzz_1e21_V_per_m2": 1.97, "asymmetry": 0.83}, "Y2": {"Vzz_1e21_V_per_m2": -4.44, "asymmetry": 0.07}, "Ir": {"Vzz_1e21_V_per_m2": 13.4, "asymmetry": 0.55, "Vzz_axis": "at 81° to its shortest bond (to Ge)", "isotope": "191Ir", "quadrupole_coupling_size_MHz": 265, "highest_NQR_line_MHz": 139}, "Ge1": {"Vzz_1e21_V_per_m2": 10.0, "asymmetry": 0.75, "isotope": "73Ge", "quadrupole_coupling_size_MHz": 47.6, "highest_NQR_line_MHz": 7.56}, "Ge2": {"Vzz_1e21_V_per_m2": -13.2, "asymmetry": 0.4, "isotope": "73Ge", "quadrupole_coupling_size_MHz": 62.5, "highest_NQR_line_MHz": 10.3}}}, "ground_state": {"method": "r²SCAN", "program": "dft", "energy_above_hull_meV_per_atom": 45, "magnetic_order": "none"}, "notes_on_the_results": {"notes": ["By Löwdin's projections in the DFT code, Ir's d orbitals hold 8.09 electrons, and dxy + dx²−y² − (dxz + dyz)/2 − dz² is +0.06, with z along the axis of Vzz. These counts move charge from anions to cations, so they compare only between sites with like neighbours, and to about 0.03 electron. A positive imbalance makes Vzz more positive, but uneven p orbitals, which aren't counted, often outweigh it.", "The gradient at Ir is less sure than the known error says.", "At Y1, Y2, Ge1 and Ge2, a coarser mesh of k-points may change the gradient by up to a quarter, or by 0.04 × 10²¹ V/m² where it is small.", "Where the asymmetry is near 1, Vzz's sign and axis say little."]}, "run_times": {"this_property": ["r²SCAN single point with electric field gradients (9 atoms, 2,304 k-points): 87 s on 16 vCPUs (Intel Xeon).", "r²SCAN single point with electric field gradients on a coarser k-mesh as a check (9 atoms, 1,152 k-points): 2.0 min on 4 vCPUs (Intel Xeon).", "r²SCAN single point (9 atoms, 480 k-points): 13 s on 16 vCPUs (AMD EPYC).", "Together these used 35 vCPU-minutes."]}}